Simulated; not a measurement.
{"formula": "Ba3V4O13", "space_group": "C2/c", "property": "shifts of the vibrations at Γ with pressure", "method": {"name": "harmonic modes at Γ, from force constants by perturbation theory in r²SCAN, in cells with 2% less and more volume, with the shape and atoms relaxed", "program": "The DFT code, with our own scripts for the modes and their slopes", "known_error": "In our tests on 14 insulators without moments, half of 62 measured slopes, all under 10 cm⁻¹ per GPa, were met within 0.4, and nine in ten within 1.1."}, "notes": ["A Grüneisen parameter is −d ln ν/d ln V, and a slope is that times the frequency over the bulk modulus, both at zero pressure and 0 K.", "In our tests, two codes' Grüneisen parameters differed by up to 0.15 for lines above 170 cm⁻¹, and mostly by up to 0.4 for those from 90 to 150, and none under 90 was compared. For a line near 90 cm⁻¹ that pressure softens fast, they were −5.9 and −4.4.", "Polar modes are taken at their transverse frequencies.", "The cell's angles change too, so the axes' changes needn't add up to the volume's.", "The remaining notes are on the crystal's structure and ground state.", "In our tests on thirteen oxides of pentavalent V, the gap in r²SCAN was from 13% narrower than the measured one to 30% wider, and more often wider."], "values": {"highest_mode_slope_cm-1_per_GPa": 5.3, "highest_mode_gruneisen_parameter": 0.23, "least_gruneisen_parameter_of_modes_from_50_cm-1": null, "modes": [{"frequency_cm-1": 51, "symmetry": "Bg", "allowed_in": "Raman", "gruneisen_parameter": 0.6, "slope_cm-1_per_GPa": 0.7, "kinetic_energy_and_motion": "O 50%, Ba 31%, V 19%"}, {"frequency_cm-1": 53, "symmetry": "Ag", "allowed_in": "Raman", "gruneisen_parameter": 1.9, "slope_cm-1_per_GPa": 2.5, "kinetic_energy_and_motion": "Ba 65%, O 24%"}, {"frequency_cm-1": 54, "symmetry": "Bu", "allowed_in": "infrared", "gruneisen_parameter": null, "slope_cm-1_per_GPa": null, "kinetic_energy_and_motion": "O 52%, Ba 27%, V 21%"}, {"frequency_cm-1": 55, "symmetry": "Bg", "allowed_in": "Raman", "gruneisen_parameter": -0.7, "slope_cm-1_per_GPa": -0.9, "kinetic_energy_and_motion": "Ba 47%, O 34%, V 19%"}, {"frequency_cm-1": 56, "symmetry": "Au", "allowed_in": "infrared", "gruneisen_parameter": 0.3, "slope_cm-1_per_GPa": 0.4, "kinetic_energy_and_motion": "Ba 58%, O 38%"}, {"frequency_cm-1": 65, "symmetry": "Bg", "allowed_in": "Raman", "gruneisen_parameter": 1.5, "slope_cm-1_per_GPa": 2.4, "kinetic_energy_and_motion": "Ba 55%, O 24%, V 21%"}, {"frequency_cm-1": 65, "symmetry": "Ag", "allowed_in": "Raman", "gruneisen_parameter": 0.0, "slope_cm-1_per_GPa": 0.0, "kinetic_energy_and_motion": "O 51%, V 25%, Ba 24%"}, {"frequency_cm-1": 65, "symmetry": "Au", "allowed_in": "infrared", "gruneisen_parameter": 0.6, "slope_cm-1_per_GPa": 0.9, "kinetic_energy_and_motion": "Ba 58%, O 33%"}, {"frequency_cm-1": 66, "symmetry": "Ag", "allowed_in": "Raman", "gruneisen_parameter": 1.8, "slope_cm-1_per_GPa": 2.8, "kinetic_energy_and_motion": "Ba 82%, O 15%"}, {"frequency_cm-1": 70, "symmetry": "Au", "allowed_in": "infrared", "gruneisen_parameter": 0.2, "slope_cm-1_per_GPa": 0.4, "kinetic_energy_and_motion": "O 43%, Ba 35%, V 22%"}, {"frequency_cm-1": 71, "symmetry": "Bu", "allowed_in": "infrared", "gruneisen_parameter": 1.7, "slope_cm-1_per_GPa": 2.9, "kinetic_energy_and_motion": "Ba 42%, O 41%, V 18%"}, {"frequency_cm-1": 74, "symmetry": "Bu", "allowed_in": "infrared", "gruneisen_parameter": 1.6, "slope_cm-1_per_GPa": 2.8, "kinetic_energy_and_motion": "Ba 58%, O 31%"}, {"frequency_cm-1": 74, "symmetry": "Bg", "allowed_in": "Raman", "gruneisen_parameter": 2.2, "slope_cm-1_per_GPa": 4.0, "kinetic_energy_and_motion": "Ba 74%"}, {"frequency_cm-1": 76, "symmetry": "Ag", "allowed_in": "Raman", "gruneisen_parameter": 0.4, "slope_cm-1_per_GPa": 0.8, "kinetic_energy_and_motion": "Ba 64%, O 27%"}, {"frequency_cm-1": 84, "symmetry": "Bu", "allowed_in": "infrared", "gruneisen_parameter": 1.4, "slope_cm-1_per_GPa": 2.7, "kinetic_energy_and_motion": "Ba 68%, O 20%"}, {"frequency_cm-1": 84, "symmetry": "Au", "allowed_in": "infrared", "gruneisen_parameter": 4.0, "slope_cm-1_per_GPa": 8.1, "kinetic_energy_and_motion": "Ba 70%, O 19%"}, {"frequency_cm-1": 84, "symmetry": "Ag", "allowed_in": "Raman", "gruneisen_parameter": -0.2, "slope_cm-1_per_GPa": -0.3, "kinetic_energy_and_motion": "Ba 67%, O 18%"}, {"frequency_cm-1": 84, "symmetry": "Bg", "allowed_in": "Raman", "gruneisen_parameter": 1.6, "slope_cm-1_per_GPa": 3.2, "kinetic_energy_and_motion": "Ba 70%, O 18%"}, {"frequency_cm-1": 92, "symmetry": "Bg", "allowed_in": "Raman", "gruneisen_parameter": 1.8, "slope_cm-1_per_GPa": 4.0, "kinetic_energy_and_motion": "Ba 61%, O 22%, V 17%"}, {"frequency_cm-1": 96, "symmetry": "Ag", "allowed_in": "Raman", "gruneisen_parameter": 0.4, "slope_cm-1_per_GPa": 0.9, "kinetic_energy_and_motion": "O 54%, Ba 25%, V 21%; bends V₄O₁₃ groups"}, {"frequency_cm-1": 98, "symmetry": "Bu", "allowed_in": "infrared", "gruneisen_parameter": 0.3, "slope_cm-1_per_GPa": 0.8, "kinetic_energy_and_motion": "Ba 44%, O 42%"}, {"frequency_cm-1": 99, "symmetry": "Bg", "allowed_in": "Raman", "gruneisen_parameter": 0.3, "slope_cm-1_per_GPa": 0.8, "kinetic_energy_and_motion": "O 63%, V 29%; bends V₄O₁₃ groups"}, {"frequency_cm-1": 100, "symmetry": "Au", "allowed_in": "infrared", "gruneisen_parameter": 0.3, "slope_cm-1_per_GPa": 0.7, "kinetic_energy_and_motion": "Ba 53%, O 38%"}, {"frequency_cm-1": 111, "symmetry": "Bu", "allowed_in": "infrared", "gruneisen_parameter": 1.0, "slope_cm-1_per_GPa": 2.6, "kinetic_energy_and_motion": "O 66%, V 24%"}, {"frequency_cm-1": 116, "symmetry": "Ag", "allowed_in": "Raman", "gruneisen_parameter": 0.3, "slope_cm-1_per_GPa": 1.0, "kinetic_energy_and_motion": "O 59%, V 21%, Ba 20%; bends V₄O₁₃ groups"}, {"frequency_cm-1": 117, "symmetry": "Bg", "allowed_in": "Raman", "gruneisen_parameter": 1.5, "slope_cm-1_per_GPa": 4.1, "kinetic_energy_and_motion": "O 50%, V 25%, Ba 25%"}, {"frequency_cm-1": 117, "symmetry": "Bu", "allowed_in": "infrared", "gruneisen_parameter": 1.9, "slope_cm-1_per_GPa": 5.4, "kinetic_energy_and_motion": "Ba 61%, O 30%"}, {"frequency_cm-1": 122, "symmetry": "Ag", "allowed_in": "Raman", "gruneisen_parameter": 0.9, "slope_cm-1_per_GPa": 2.7, "kinetic_energy_and_motion": "O 50%, V 31%, Ba 19%"}, {"frequency_cm-1": 123, "symmetry": "Bg", "allowed_in": "Raman", "gruneisen_parameter": 1.9, "slope_cm-1_per_GPa": 5.8, "kinetic_energy_and_motion": "Ba 49%, O 39%"}, {"frequency_cm-1": 127, "symmetry": "Au", "allowed_in": "infrared", "gruneisen_parameter": 0.6, "slope_cm-1_per_GPa": 1.9, "kinetic_energy_and_motion": "O 58%, V 24%, Ba 18%; bends V₄O₁₃ groups"}, {"frequency_cm-1": 135, "symmetry": "Au", "allowed_in": "infrared", "gruneisen_parameter": 1.0, "slope_cm-1_per_GPa": 3.4, "kinetic_energy_and_motion": "O 54%, V 32%; bends V₄O₁₃ groups"}, {"frequency_cm-1": 136, "symmetry": "Bu", "allowed_in": "infrared", "gruneisen_parameter": 0.9, "slope_cm-1_per_GPa": 2.9, "kinetic_energy_and_motion": "Ba 41%, O 35%, V 24%"}, {"frequency_cm-1": 137, "symmetry": "Bg", "allowed_in": "Raman", "gruneisen_parameter": 0.9, "slope_cm-1_per_GPa": 3.0, "kinetic_energy_and_motion": "O 38%, Ba 38%, V 24%"}, {"frequency_cm-1": 143, "symmetry": "Bg", "allowed_in": "Raman", "gruneisen_parameter": 1.1, "slope_cm-1_per_GPa": 3.8, "kinetic_energy_and_motion": "O 53%, Ba 25%, V 23%"}, {"frequency_cm-1": 146, "symmetry": "Ag", "allowed_in": "Raman", "gruneisen_parameter": 1.6, "slope_cm-1_per_GPa": 5.5, "kinetic_energy_and_motion": "O 53%, V 35%; bends V₄O₁₃ groups"}, {"frequency_cm-1": 152, "symmetry": "Au", "allowed_in": "infrared", "gruneisen_parameter": 1.0, "slope_cm-1_per_GPa": 3.7, "kinetic_energy_and_motion": "O 52%, V 24%, Ba 24%; bends V₄O₁₃ groups"}, {"frequency_cm-1": 155, "symmetry": "Ag", "allowed_in": "Raman", "gruneisen_parameter": 2.5, "slope_cm-1_per_GPa": 9.2, "kinetic_energy_and_motion": "O 74%, V 21%; bends V₄O₁₃ groups"}, {"frequency_cm-1": 155, "symmetry": "Bu", "allowed_in": "infrared", "gruneisen_parameter": 1.3, "slope_cm-1_per_GPa": 4.9, "kinetic_energy_and_motion": "O 50%, V 25%, Ba 25%"}, {"frequency_cm-1": 162, "symmetry": "Au", "allowed_in": "infrared", "gruneisen_parameter": 1.7, "slope_cm-1_per_GPa": 6.8, "kinetic_energy_and_motion": "O 74%, V 20%"}, {"frequency_cm-1": 167, "symmetry": "Bu", "allowed_in": "infrared", "gruneisen_parameter": 1.3, "slope_cm-1_per_GPa": 5.4, "kinetic_energy_and_motion": "O 72%, V 18%; bends V₄O₁₃ groups"}, {"frequency_cm-1": 174, "symmetry": "Bu", "allowed_in": "infrared", "gruneisen_parameter": 2.0, "slope_cm-1_per_GPa": 8.4, "kinetic_energy_and_motion": "O 75%, V 16%; bends V₄O₁₃ groups"}, {"frequency_cm-1": 175, "symmetry": "Ag", "allowed_in": "Raman", "gruneisen_parameter": 1.19, "slope_cm-1_per_GPa": 5.0, "kinetic_energy_and_motion": "O 73%, V 18%; bends V₄O₁₃ groups"}, {"frequency_cm-1": 176, "symmetry": "Au", "allowed_in": "infrared", "gruneisen_parameter": 1.52, "slope_cm-1_per_GPa": 6.5, "kinetic_energy_and_motion": "O 73%, V 19%; bends V₄O₁₃ groups"}, {"frequency_cm-1": 176, "symmetry": "Bg", "allowed_in": "Raman", "gruneisen_parameter": 1.91, "slope_cm-1_per_GPa": 8.1, "kinetic_energy_and_motion": "O 81%; bends V₄O₁₃ groups"}, {"frequency_cm-1": 183, "symmetry": "Bg", "allowed_in": "Raman", "gruneisen_parameter": 1.07, "slope_cm-1_per_GPa": 4.7, "kinetic_energy_and_motion": "O 72%, V 25%; bends V₄O₁₃ groups"}, {"frequency_cm-1": 188, "symmetry": "Bu", "allowed_in": "infrared", "gruneisen_parameter": 0.24, "slope_cm-1_per_GPa": 1.1, "kinetic_energy_and_motion": "O 85%; bends V₄O₁₃ groups"}, {"frequency_cm-1": 193, "symmetry": "Au", "allowed_in": "infrared", "gruneisen_parameter": -0.22, "slope_cm-1_per_GPa": -1.0, "kinetic_energy_and_motion": "O 79%, V 19%; bends V₄O₁₃ groups"}, {"frequency_cm-1": 201, "symmetry": "Ag", "allowed_in": "Raman", "gruneisen_parameter": 0.36, "slope_cm-1_per_GPa": 1.8, "kinetic_energy_and_motion": "O 87%; bends V₄O₁₃ groups"}, {"frequency_cm-1": 208, "symmetry": "Bg", "allowed_in": "Raman", "gruneisen_parameter": 0.8, "slope_cm-1_per_GPa": 4.0, "kinetic_energy_and_motion": "O 86%; bends V₄O₁₃ groups"}, {"frequency_cm-1": 232, "symmetry": "Au", "allowed_in": "infrared", "gruneisen_parameter": 0.35, "slope_cm-1_per_GPa": 2.0, "kinetic_energy_and_motion": "O 91%; bends V₄O₁₃ groups"}, {"frequency_cm-1": 233, "symmetry": "Bu", "allowed_in": "infrared", "gruneisen_parameter": 0.92, "slope_cm-1_per_GPa": 5.1, "kinetic_energy_and_motion": "O 85%; bends V₄O₁₃ groups"}, {"frequency_cm-1": 235, "symmetry": "Ag", "allowed_in": "Raman", "gruneisen_parameter": 0.69, "slope_cm-1_per_GPa": 3.9, "kinetic_energy_and_motion": "O 87%; bends V₄O₁₃ groups"}, {"frequency_cm-1": 246, "symmetry": "Bu", "allowed_in": "infrared", "gruneisen_parameter": 0.12, "slope_cm-1_per_GPa": 0.7, "kinetic_energy_and_motion": "O 88%; bends V₄O₁₃ groups"}, {"frequency_cm-1": 246, "symmetry": "Au", "allowed_in": "infrared", "gruneisen_parameter": 0.47, "slope_cm-1_per_GPa": 2.8, "kinetic_energy_and_motion": "O 73%, V 26%; bends V₄O₁₃ groups"}, {"frequency_cm-1": 250, "symmetry": "Bg", "allowed_in": "Raman", "gruneisen_parameter": 0.24, "slope_cm-1_per_GPa": 1.4, "kinetic_energy_and_motion": "O 86%; bends V₄O₁₃ groups"}, {"frequency_cm-1": 252, "symmetry": "Ag", "allowed_in": "Raman", "gruneisen_parameter": 0.19, "slope_cm-1_per_GPa": 1.1, "kinetic_energy_and_motion": "O 85%; bends V₄O₁₃ groups"}, {"frequency_cm-1": 259, "symmetry": "Au", "allowed_in": "infrared", "gruneisen_parameter": 0.42, "slope_cm-1_per_GPa": 2.6, "kinetic_energy_and_motion": "O 83%, V 16%; bends V₄O₁₃ groups"}, {"frequency_cm-1": 262, "symmetry": "Bg", "allowed_in": "Raman", "gruneisen_parameter": 0.56, "slope_cm-1_per_GPa": 3.5, "kinetic_energy_and_motion": "O 82%, V 16%; bends V₄O₁₃ groups"}, {"frequency_cm-1": 271, "symmetry": "Ag", "allowed_in": "Raman", "gruneisen_parameter": 0.48, "slope_cm-1_per_GPa": 3.1, "kinetic_energy_and_motion": "O 78%, V 21%; bends V₄O₁₃ groups"}, {"frequency_cm-1": 277, "symmetry": "Au", "allowed_in": "infrared", "gruneisen_parameter": 0.89, "slope_cm-1_per_GPa": 6.0, "kinetic_energy_and_motion": "O 82%, V 18%; bends V₄O₁₃ groups"}, {"frequency_cm-1": 282, "symmetry": "Bu", "allowed_in": "infrared", "gruneisen_parameter": 0.45, "slope_cm-1_per_GPa": 3.0, "kinetic_energy_and_motion": "O 83%, V 17%; bends V₄O₁₃ groups"}, {"frequency_cm-1": 286, "symmetry": "Bg", "allowed_in": "Raman", "gruneisen_parameter": 0.67, "slope_cm-1_per_GPa": 4.6, "kinetic_energy_and_motion": "O 82%, V 17%; bends V₄O₁₃ groups"}, {"frequency_cm-1": 286, "symmetry": "Ag", "allowed_in": "Raman", "gruneisen_parameter": 0.28, "slope_cm-1_per_GPa": 1.9, "kinetic_energy_and_motion": "O 82%, V 17%; bends V₄O₁₃ groups"}, {"frequency_cm-1": 307, "symmetry": "Bu", "allowed_in": "infrared", "gruneisen_parameter": -0.2, "slope_cm-1_per_GPa": -1.4, "kinetic_energy_and_motion": "O 90%; bends V₄O₁₃ groups"}, {"frequency_cm-1": 322, "symmetry": "Bg", "allowed_in": "Raman", "gruneisen_parameter": 0.15, "slope_cm-1_per_GPa": 1.2, "kinetic_energy_and_motion": "O 92%; bends V₄O₁₃ groups"}, {"frequency_cm-1": 327, "symmetry": "Au", "allowed_in": "infrared", "gruneisen_parameter": -0.31, "slope_cm-1_per_GPa": -2.5, "kinetic_energy_and_motion": "O 92%; bends V₄O₁₃ groups"}, {"frequency_cm-1": 331, "symmetry": "Ag", "allowed_in": "Raman", "gruneisen_parameter": -0.06, "slope_cm-1_per_GPa": -0.5, "kinetic_energy_and_motion": "O 91%; bends V₄O₁₃ groups"}, {"frequency_cm-1": 344, "symmetry": "Bg", "allowed_in": "Raman", "gruneisen_parameter": 0.02, "slope_cm-1_per_GPa": 0.2, "kinetic_energy_and_motion": "O 81%, V 19%; bends V₄O₁₃ groups"}, {"frequency_cm-1": 351, "symmetry": "Bu", "allowed_in": "infrared", "gruneisen_parameter": 0.35, "slope_cm-1_per_GPa": 3.0, "kinetic_energy_and_motion": "O 82%, V 18%; bends V₄O₁₃ groups"}, {"frequency_cm-1": 352, "symmetry": "Au", "allowed_in": "infrared", "gruneisen_parameter": 0.26, "slope_cm-1_per_GPa": 2.2, "kinetic_energy_and_motion": "O 82%, V 18%; bends V₄O₁₃ groups"}, {"frequency_cm-1": 353, "symmetry": "Bu", "allowed_in": "infrared", "gruneisen_parameter": 0.15, "slope_cm-1_per_GPa": 1.3, "kinetic_energy_and_motion": "O 77%, V 23%; bends V₄O₁₃ groups"}, {"frequency_cm-1": 361, "symmetry": "Bg", "allowed_in": "Raman", "gruneisen_parameter": -0.06, "slope_cm-1_per_GPa": -0.6, "kinetic_energy_and_motion": "O 86%; bends V₄O₁₃ groups"}, {"frequency_cm-1": 362, "symmetry": "Bu", "allowed_in": "infrared", "gruneisen_parameter": 0.03, "slope_cm-1_per_GPa": 0.3, "kinetic_energy_and_motion": "O 85%, V 15%; bends V₄O₁₃ groups"}, {"frequency_cm-1": 362, "symmetry": "Ag", "allowed_in": "Raman", "gruneisen_parameter": 0.25, "slope_cm-1_per_GPa": 2.1, "kinetic_energy_and_motion": "O 88%; bends V₄O₁₃ groups"}, {"frequency_cm-1": 370, "symmetry": "Bg", "allowed_in": "Raman", "gruneisen_parameter": 0.31, "slope_cm-1_per_GPa": 2.8, "kinetic_energy_and_motion": "O 80%, V 19%; bends V₄O₁₃ groups"}, {"frequency_cm-1": 371, "symmetry": "Au", "allowed_in": "infrared", "gruneisen_parameter": 0.28, "slope_cm-1_per_GPa": 2.5, "kinetic_energy_and_motion": "O 88%; bends V₄O₁₃ groups"}, {"frequency_cm-1": 373, "symmetry": "Ag", "allowed_in": "Raman", "gruneisen_parameter": 0.17, "slope_cm-1_per_GPa": 1.6, "kinetic_energy_and_motion": "O 85%; bends V₄O₁₃ groups"}, {"frequency_cm-1": 379, "symmetry": "Bg", "allowed_in": "Raman", "gruneisen_parameter": 0.44, "slope_cm-1_per_GPa": 4.0, "kinetic_energy_and_motion": "O 88%; bends V₄O₁₃ groups"}, {"frequency_cm-1": 381, "symmetry": "Bu", "allowed_in": "infrared", "gruneisen_parameter": 0.49, "slope_cm-1_per_GPa": 4.5, "kinetic_energy_and_motion": "O 86%; bends V₄O₁₃ groups"}, {"frequency_cm-1": 387, "symmetry": "Au", "allowed_in": "infrared", "gruneisen_parameter": 0.36, "slope_cm-1_per_GPa": 3.4, "kinetic_energy_and_motion": "O 91%; bends V₄O₁₃ groups"}, {"frequency_cm-1": 394, "symmetry": "Ag", "allowed_in": "Raman", "gruneisen_parameter": 0.29, "slope_cm-1_per_GPa": 2.8, "kinetic_energy_and_motion": "O 87%; bends V₄O₁₃ groups"}, {"frequency_cm-1": 397, "symmetry": "Au", "allowed_in": "infrared", "gruneisen_parameter": 0.11, "slope_cm-1_per_GPa": 1.0, "kinetic_energy_and_motion": "O 86%; bends V₄O₁₃ groups"}, {"frequency_cm-1": 398, "symmetry": "Bg", "allowed_in": "Raman", "gruneisen_parameter": 0.11, "slope_cm-1_per_GPa": 1.1, "kinetic_energy_and_motion": "O 89%; bends V₄O₁₃ groups"}, {"frequency_cm-1": 399, "symmetry": "Ag", "allowed_in": "Raman", "gruneisen_parameter": 0.44, "slope_cm-1_per_GPa": 4.3, "kinetic_energy_and_motion": "O 89%; bends V₄O₁₃ groups"}, {"frequency_cm-1": 415, "symmetry": "Bu", "allowed_in": "infrared", "gruneisen_parameter": 0.2, "slope_cm-1_per_GPa": 2.0, "kinetic_energy_and_motion": "O 86%; bends V₄O₁₃ groups"}, {"frequency_cm-1": 488, "symmetry": "Au", "allowed_in": "infrared", "gruneisen_parameter": 0.02, "slope_cm-1_per_GPa": 0.2, "kinetic_energy_and_motion": "O 53%, V 47%; stretches V–O symmetrically"}, {"frequency_cm-1": 495, "symmetry": "Ag", "allowed_in": "Raman", "gruneisen_parameter": -0.02, "slope_cm-1_per_GPa": -0.2, "kinetic_energy_and_motion": "O 52%, V 48%; stretches V–O symmetrically"}, {"frequency_cm-1": 559, "symmetry": "Bu", "allowed_in": "infrared", "gruneisen_parameter": 0.84, "slope_cm-1_per_GPa": 11.3, "kinetic_energy_and_motion": "O 53%, V 47%; stretches V–O symmetrically"}, {"frequency_cm-1": 567, "symmetry": "Bg", "allowed_in": "Raman", "gruneisen_parameter": 0.8, "slope_cm-1_per_GPa": 10.9, "kinetic_energy_and_motion": "O 53%, V 47%; stretches V–O"}, {"frequency_cm-1": 583, "symmetry": "Au", "allowed_in": "infrared", "gruneisen_parameter": 0.64, "slope_cm-1_per_GPa": 9.0, "kinetic_energy_and_motion": "V 57%, O 43%; stretches V–O"}, {"frequency_cm-1": 583, "symmetry": "Ag", "allowed_in": "Raman", "gruneisen_parameter": 0.61, "slope_cm-1_per_GPa": 8.5, "kinetic_energy_and_motion": "V 56%, O 44%; stretches V–O"}, {"frequency_cm-1": 740, "symmetry": "Bu", "allowed_in": "infrared", "gruneisen_parameter": 0.34, "slope_cm-1_per_GPa": 6.1, "kinetic_energy_and_motion": "O 79%, V 21%; stretches V–O antisymmetrically"}, {"frequency_cm-1": 750, "symmetry": "Bg", "allowed_in": "Raman", "gruneisen_parameter": 0.31, "slope_cm-1_per_GPa": 5.6, "kinetic_energy_and_motion": "O 77%, V 23%; stretches V–O antisymmetrically"}, {"frequency_cm-1": 803, "symmetry": "Ag", "allowed_in": "Raman", "gruneisen_parameter": 0.12, "slope_cm-1_per_GPa": 2.3, "kinetic_energy_and_motion": "O 74%, V 26%; stretches V–O"}, {"frequency_cm-1": 808, "symmetry": "Au", "allowed_in": "infrared", "gruneisen_parameter": 0.14, "slope_cm-1_per_GPa": 2.6, "kinetic_energy_and_motion": "O 74%, V 25%; stretches V–O"}, {"frequency_cm-1": 844, "symmetry": "Bu", "allowed_in": "infrared", "gruneisen_parameter": 0.27, "slope_cm-1_per_GPa": 5.4, "kinetic_energy_and_motion": "O 65%, V 35%; stretches V–O antisymmetrically"}, {"frequency_cm-1": 851, "symmetry": "Bg", "allowed_in": "Raman", "gruneisen_parameter": 0.38, "slope_cm-1_per_GPa": 7.8, "kinetic_energy_and_motion": "O 75%, V 25%; stretches V–O"}, {"frequency_cm-1": 851, "symmetry": "Ag", "allowed_in": "Raman", "gruneisen_parameter": 0.33, "slope_cm-1_per_GPa": 6.8, "kinetic_energy_and_motion": "O 64%, V 36%; stretches V–O antisymmetrically"}, {"frequency_cm-1": 854, "symmetry": "Bu", "allowed_in": "infrared", "gruneisen_parameter": 0.41, "slope_cm-1_per_GPa": 8.4, "kinetic_energy_and_motion": "O 71%, V 29%; stretches V–O"}, {"frequency_cm-1": 858, "symmetry": "Bg", "allowed_in": "Raman", "gruneisen_parameter": 0.26, "slope_cm-1_per_GPa": 5.4, "kinetic_energy_and_motion": "O 66%, V 34%; stretches V–O antisymmetrically"}, {"frequency_cm-1": 859, "symmetry": "Au", "allowed_in": "infrared", "gruneisen_parameter": 0.27, "slope_cm-1_per_GPa": 5.6, "kinetic_energy_and_motion": "O 66%, V 34%; stretches V–O antisymmetrically"}, {"frequency_cm-1": 870, "symmetry": "Ag", "allowed_in": "Raman", "gruneisen_parameter": 0.25, "slope_cm-1_per_GPa": 5.2, "kinetic_energy_and_motion": "O 66%, V 34%; stretches V–O antisymmetrically"}, {"frequency_cm-1": 884, "symmetry": "Bu", "allowed_in": "infrared", "gruneisen_parameter": 0.3, "slope_cm-1_per_GPa": 6.4, "kinetic_energy_and_motion": "O 69%, V 31%; stretches V–O antisymmetrically"}, {"frequency_cm-1": 886, "symmetry": "Bg", "allowed_in": "Raman", "gruneisen_parameter": 0.36, "slope_cm-1_per_GPa": 7.8, "kinetic_energy_and_motion": "O 66%, V 34%; stretches V–O antisymmetrically"}, {"frequency_cm-1": 894, "symmetry": "Au", "allowed_in": "infrared", "gruneisen_parameter": 0.3, "slope_cm-1_per_GPa": 6.5, "kinetic_energy_and_motion": "O 72%, V 28%; stretches V–O antisymmetrically"}, {"frequency_cm-1": 907, "symmetry": "Ag", "allowed_in": "Raman", "gruneisen_parameter": 0.1, "slope_cm-1_per_GPa": 2.3, "kinetic_energy_and_motion": "O 91%; stretches V–O"}, {"frequency_cm-1": 910, "symmetry": "Bu", "allowed_in": "infrared", "gruneisen_parameter": 0.08, "slope_cm-1_per_GPa": 1.7, "kinetic_energy_and_motion": "O 89%; stretches V–O"}, {"frequency_cm-1": 912, "symmetry": "Bg", "allowed_in": "Raman", "gruneisen_parameter": 0.05, "slope_cm-1_per_GPa": 1.1, "kinetic_energy_and_motion": "O 93%; stretches V–O"}, {"frequency_cm-1": 915, "symmetry": "Bu", "allowed_in": "infrared", "gruneisen_parameter": 0.31, "slope_cm-1_per_GPa": 6.8, "kinetic_energy_and_motion": "O 70%, V 30%; stretches V–O antisymmetrically"}, {"frequency_cm-1": 915, "symmetry": "Au", "allowed_in": "infrared", "gruneisen_parameter": 0.18, "slope_cm-1_per_GPa": 3.9, "kinetic_energy_and_motion": "O 81%, V 19%; stretches V–O"}, {"frequency_cm-1": 931, "symmetry": "Ag", "allowed_in": "Raman", "gruneisen_parameter": 0.31, "slope_cm-1_per_GPa": 7.0, "kinetic_energy_and_motion": "O 70%, V 30%; stretches V–O antisymmetrically"}, {"frequency_cm-1": 942, "symmetry": "Au", "allowed_in": "infrared", "gruneisen_parameter": 0.14, "slope_cm-1_per_GPa": 3.1, "kinetic_energy_and_motion": "O 78%, V 22%; stretches V–O"}, {"frequency_cm-1": 949, "symmetry": "Bg", "allowed_in": "Raman", "gruneisen_parameter": 0.33, "slope_cm-1_per_GPa": 7.5, "kinetic_energy_and_motion": "O 73%, V 27%; stretches V–O"}, {"frequency_cm-1": 952, "symmetry": "Bu", "allowed_in": "infrared", "gruneisen_parameter": 0.34, "slope_cm-1_per_GPa": 7.8, "kinetic_energy_and_motion": "O 93%; stretches V–O"}, {"frequency_cm-1": 960, "symmetry": "Bg", "allowed_in": "Raman", "gruneisen_parameter": 0.3, "slope_cm-1_per_GPa": 6.8, "kinetic_energy_and_motion": "O 85%; stretches V–O"}, {"frequency_cm-1": 968, "symmetry": "Au", "allowed_in": "infrared", "gruneisen_parameter": 0.27, "slope_cm-1_per_GPa": 6.3, "kinetic_energy_and_motion": "O 78%, V 22%; stretches V–O"}, {"frequency_cm-1": 968, "symmetry": "Ag", "allowed_in": "Raman", "gruneisen_parameter": 0.23, "slope_cm-1_per_GPa": 5.3, "kinetic_energy_and_motion": "O 82%, V 18%; stretches V–O symmetrically"}], "bulk_modulus_GPa": 42, "percent_change_of_axes_for_1_percent_of_volume": {"a": 0.03, "b": 0.26, "c": 0.39}}, "structure": {"cell": {"a": 15.966, "b": 8.878, "c": 10.243, "beta": 111.6}, "sites": [["Ba", "4e", 0, 0.1001, 0.25], ["Ba", "8f", 0.2028, 0.1713, 0.6899], ["V", "8f", 0.0904, 0.1929, -0.0018], ["V", "8f", 0.1108, 0.4769, 0.3646], ["O", "4e", 0, 0.4228, 0.25], ["O", "8f", 0.0198, 0.1585, 0.5459], ["O", "8f", 0.1107, 0.3933, -0.0063], ["O", "8f", 0.1297, 0.096, 0.8914], ["O", "8f", 0.1438, 0.1379, 0.166], ["O", "8f", 0.162, 0.3188, 0.4357], ["O", "8f", 0.1668, 0.4517, 0.7725]], "relaxed_in": "r²SCAN", "starting_structure": "a measured one from the Crystallography Open Database"}, "ground_state": {"method": "r²SCAN", "program": "dft", "energy_above_hull_meV_per_atom": 2, "magnetic_order": "none"}, "notes_on_the_results": {"notes": ["The line at 54 cm⁻¹ moves too unevenly on the two sides to have a single slope. Squeezing and stretching give Grüneisen parameters of 1.45 and −1.46. Any other figure for such a line is the mean of the two sides', and counts as no value.", "A separate calculation of its harmonic spectrum, by frozen waves, found no imaginary mode at its own wavevectors."]}, "run_times": {"this_property": ["r²SCAN relaxation in a fixed cell, 9 runs (40 atoms, 60 k-points): from 58 s (5 steps) to 97 s (7 steps) on 16 vCPUs (AMD EPYC), summing to 11 min.", "r²SCAN DFPT Γ-point phonons with their ground state, 3 runs (40 atoms, 18 k-points): 2.5 to 2.8 min each on 16 vCPUs (AMD EPYC), summing to 7.9 min.", "Together these used 5.1 vCPU-hours."]}}